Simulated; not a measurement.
{"formula": "Ba2Cu2Te2S", "space_group": "C2/m", "property": "orbital make-up of the electronic states", "method": {"name": "r²SCAN+rVV10, with Löwdin's projections of the states", "program": "our DFT code", "known_error": "In our tests on 61 crystals, our DFT code and VASP agreed within 0.05 eV on a centre and 1 point on a share nine times in ten, but another choice of orbitals often changes a share by 10 to 60% of itself, and typically moves a centre by 0.1 eV, or by 0.3 for an early metal's d and 0.7 for a metal's p."}, "notes": ["Our DFT code projects the states on free atoms' orbitals, made orthogonal by Löwdin's method, and our own script averages over energy, so counts and shares are approximate.", "A shell's centre is the mean energy of the middle 80% of its filled states, over all its element's atoms, and its marks are the means around their 10% and 90% points. Its count includes its share of the bonds, so a formally empty shell has one too.", "Energies are from the valence-band top, and states are counted down to −12 eV, or −17 for Ba 5p, Te 5s, Te 5p and S 3p. A shell may have gaps between its marks, so its centre is a mean and needn't be a level. Weight in a distant band can pull a mark far out, and the centre too.", "The shares of the highest filled and the lowest empty state are means over any states that are degenerate with them. Those within 0.3 eV can differ, since a flatter band nearby can outweigh that state.", "The rest of the states lies in shells that aren't named, such as most elements' outer s, or in no orbital, as between the atoms. Most metals' empty p shells aren't projected on, so their neighbours' counts and shares take in part of that weight.", "The empty d shell of Ba is projected on for the shares, and not for the counts.", "The d shell of Ba is wide enough to take in part of the neighbours' states, so its weight in the filled states can be too high.", "These states are calculated without spin–orbit coupling, which would split Ba 5p and Te 5p.", "The remaining notes are on the crystal's structure and ground state.", "r²SCAN+rVV10 puts Cu's and Ag's filled d levels too high, so such a compound's gap is typically 0.6 to 1.1 eV too narrow, and can close.", "With spin–orbit coupling a gap in r²SCAN+rVV10 is usually too narrow, so it needn't be nearer the real one than the gap without."], "structure": {"cell": {"a": 12.749, "b": 4.339, "c": 8.032, "beta": 121.05}, "sites": [["Ba", "4i", 0.4572, 0, 0.7068], ["Cu", "4i", 0.2044, 0, 0.0657], ["Te", "4i", 0.1868, 0, 0.7189], ["S", "2a", 0, 0, 0]], "relaxed_in": "r²SCAN+rVV10", "starting_structure": "a calculated one from the Alexandria database"}, "values": {"filled_shells": {"Ba 5p": {"electrons_per_atom": 6.0, "centre_eV": -13.54, "lower_mark_eV": -14.1, "upper_mark_eV": -12.5}, "Cu 3d": {"electrons_per_atom": 9.8, "centre_eV": -2.1, "lower_mark_eV": -3.4, "upper_mark_eV": -0.9}, "Te 5s": {"electrons_per_atom": 1.8, "centre_eV": -11.13, "lower_mark_eV": -12.0, "upper_mark_eV": -9.4}, "Te 5p": {"electrons_per_atom": 5.2, "centre_eV": -2.76, "lower_mark_eV": -4.6, "upper_mark_eV": -0.7}, "S 3p": {"electrons_per_atom": 5.3, "centre_eV": -3.15, "lower_mark_eV": -5.1, "upper_mark_eV": -1.1}}, "shares_within_0.3_eV_of_the_valence_band_top_percent": {"Te 5p": 50, "Cu 3d": 34, "S 3p": 7, "Ba 5d": 6, "the rest": 3}, "shares_within_0.3_eV_of_the_conduction_band_bottom_percent": {"Ba 5d": 87, "Cu 3d": 2, "Te 5p": 2, "Te 5s": 1, "S 3p": 1, "the rest": 8}, "shares_of_the_highest_filled_state_percent": {"Te 5p": 56, "Cu 3d": 33, "S 3p": 5, "Ba 5d": 3, "the rest": 2}, "shares_of_the_lowest_empty_state_percent": {"Ba 5d": 85, "Cu 3d": 5, "the rest": 10}}, "ground_state": {"method": "r²SCAN+rVV10", "program": "our DFT code", "energy_above_hull_meV_per_atom": 31, "magnetic_order": "none"}, "notes_on_the_results": {"notes": ["The highest energy at which Ba 5p holds most of the states is −13.23 eV, and the next band begins 0.75 eV above that."]}, "run_times": {"this_property": ["Our DFT code, r²SCAN+rVV10 single point with density of states, 2 runs (7 atoms, 7×7×7 k-mesh, 15×15×15 k-mesh for the density of states): 61 to 71 s each on 16 vCPUs (AMD EPYC).", "Of these, the runs added for the analysis of the shells (methods run: r²SCAN+rVV10) used 19 vCPU-minutes.", "Of these, the runs added for the analysis of the band edges (methods run: r²SCAN+rVV10) used 16 vCPU-minutes.", "A calculation may also rest on runs that weren't added for it."]}}